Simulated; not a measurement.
{"formula": "C12H16Cl2CuN4O8", "space_group": "P-1", "property": "relaxed structure and formation energy", "method": {"name": "r²SCAN+rVV10", "program": "dft", "known_error": "On molecular and organic crystals with hydrogen in our tests, none with a Hubbard U, it put 14 formation energies 0.1 eV per atom below their measured enthalpies, and made volumes 5% too small, on average. Its competing phases and elements may have used any of our builds. Put on one zero, their energies agreed within 0.13 meV per atom in nine of ten, but about one magnetic run in fifty ended in another state."}, "notes": ["The hull is built from a list of measured and predicted phases of these elements, in the same method. Most of those were relaxed by a learned potential and then loosely by DFT, which in a few left the potential's cell as it was.", "In our tests the cohesive energies of 22 transition metals missed by 0.4 eV per atom on average, and a compound carries its elements' errors in proportion.", "The formation energy leaves out zero-point energy, which matters with so much hydrogen, and in our tests those of compounds rich in N–H bonds lay 0.06 to 0.19 eV per atom below their measured enthalpies.", "The cohesive energy is relative to free atoms, and not to free molecules.", "An organic compound can lie far above the hull and still keep, since its bonds change only over high barriers.", "The groups are judged by their atoms' distances, and leave out bonds to metals.", "A label such as N1 counts that element's sites, in the structure's order.", "The formation energy is relative to N₂ molecules, H₂ molecules, fcc Cu, graphite, O₂ molecules and Cl₂ molecules.", "Our list of phases has no other structure of this formula, so none was compared.", "Without a U, the gap in r²SCAN+rVV10 of a compound with moments on an open d shell can be several times too narrow.", "r²SCAN+rVV10 can choose the wrong magnetic order, or give one to a crystal that really has none."], "caution": "Some of these results are doubtful; see the notes after them.", "structure": {"cell": {"a": 7.564, "b": 7.759, "c": 7.763, "alpha": 106.01, "beta": 109.85, "gamma": 94.92}, "sites": [["N", "2i", 0.04, 0.8938, 0.7547], ["N", "2i", 0.1866, 0.2399, 0.1039], ["H", "2i", 0.0656, 0.6601, 0.2608], ["H", "2i", 0.112, 0.3323, 0.0565], ["H", "2i", 0.2103, 0.445, 0.6625], ["H", "2i", 0.3027, 0.0568, 0.8289], ["H", "2i", 0.3007, 0.2426, 0.0627], ["H", "2i", 0.3287, 0.9171, 0.5129], ["H", "2i", 0.3145, 0.4472, 0.3808], ["H", "2i", 0.3765, 0.2314, 0.369], ["Cu", "1a", 0, 0, 0], ["C", "2i", 0.0588, 0.7262, 0.4001], ["C", "2i", 0.0953, 0.3329, 0.5579], ["C", "2i", 0.1001, 0.246, 0.3781], ["C", "2i", 0.1906, 0.9482, 0.7153], ["C", "2i", 0.2052, 0.8683, 0.5394], ["C", "2i", 0.2584, 0.2998, 0.3172], ["O", "2i", 0.1662, 0.5928, -0.0052], ["O", "2i", 0.3167, 0.9045, 0.1613], ["O", "2i", 0.4456, 0.7109, 0.9605], ["O", "2i", 0.4648, 0.6733, 0.2596], ["Cl", "2i", 0.3498, 0.72, 0.0948]], "relaxed_in": "r²SCAN+rVV10", "before_relaxation": {"source": "a measured one from the Crystallography Open Database", "space_group": "P-1", "cell": {"a": 7.624, "b": 7.966, "c": 7.971, "alpha": 106.71, "beta": 108.96, "gamma": 95.64}, "sites": [["N", "2i", 0.0321, 0.8931, 0.7551], ["N", "2i", 0.191, 0.2323, 0.1006], ["H", "2i", 0.0484, 0.667, 0.2885], ["H", "2i", 0.1362, 0.3146, 0.0578], ["H", "2i", 0.2037, 0.4267, 0.635], ["H", "2i", 0.277, 0.0393, 0.7989], ["H", "2i", 0.2876, 0.2156, 0.0607], ["H", "2i", 0.2934, 0.9009, 0.51], ["H", "2i", 0.3067, 0.4263, 0.3582], ["H", "2i", 0.3698, 0.2441, 0.3575], ["Cu", "1a", 0, 0, 0], ["C", "2i", 0.0452, 0.7235, 0.4068], ["C", "2i", 0.1048, 0.332, 0.5481], ["C", "2i", 0.1066, 0.245, 0.3718], ["C", "2i", 0.1791, 0.9447, 0.7101], ["C", "2i", 0.19, 0.8627, 0.5375], ["C", "2i", 0.2634, 0.297, 0.3093], ["O", "2i", 0.171, 0.5934, 0.001], ["O", "2i", 0.3049, 0.8981, 0.1598], ["O", "2i", 0.4387, 0.7217, 0.968], ["O", "2i", 0.4613, 0.688, 0.2551], ["Cl", "2i", 0.3455, 0.7244, 0.096]]}}, "values": {"formation_energy_eV_per_atom": -0.146, "energy_above_hull_meV_per_atom": 565, "cohesive_energy_eV_per_atom": 4.3, "band_gap_eV": 1.84, "gap_is_direct": false, "least_direct_gap_eV": 2.57, "density_g_per_cm3": 1.97, "volume_Å3_per_atom": 9.39, "magnetic_order": "ferromagnetic", "kind_of_order_is_decided_in_this_method": false, "net_moment_μB_per_formula_unit": 1.0, "covalent_groups_of_non_metals_per_formula_unit": {"C6H8N2": 2, "ClO4": 2}, "dimensions_of_bonding": 0, "is_polar": false, "nearest_neighbours_Å": {"N–H": 1.02, "H–C": 1.08, "N–C": 1.34, "O–Cl": 1.44, "N–Cu": 1.99}, "neighbours": {"N1": "2 C at 1.34 Å (120° apart) and 1 Cu at 1.99 Å", "N2": "2 H at 1.02 Å (107° apart), 1 C at 1.48 Å and 1 Cu at 2.01 Å (C–N–Cu 108°)", "H1, H3, H4, H6, H7 and H8": "1 C at 1.08 to 1.09 Å", "H2": "1 N at 1.02 Å, facing 1 O at 2.17 Å (N–H···O 141°)", "H5": "1 N at 1.02 Å, facing 1 O at 2.00 Å (N–H···O 167°)", "Cu": "4 N (2 at 1.99 and 2 at 2.01 Å) and 2 O at 2.58 Å", "C1, C2 and C5": "1 H at 1.08 Å and 2 C at 1.38 to 1.39 Å (C–C–C 118 to 119°)", "C3": "1 N at 1.34 Å and 2 C at 1.39 and 1.50 Å", "C4": "1 H at 1.08 Å, 1 N at 1.34 Å and 1 C at 1.38 Å (N–C–C 122°)", "C6": "2 H at 1.09 Å (108° apart), 1 N at 1.48 Å and 1 C at 1.50 Å (N–C–C 109°)", "O1, O3 and O4": "1 Cl at 1.44 to 1.45 Å", "O2": "1 Cl at 1.46 Å and 1 Cu at 2.58 Å (Cl–O–Cu 123°)", "Cl": "4 O (1 at 1.44, 2 at 1.45 and 1 at 1.46 Å)"}, "shortest_distances_of_other_pairs_Å": {"Cu–C": 2.83}, "lowest_mixture_of_other_formulas": [{"formula": "NH4HCO3", "space_group": "Pccn", "share_of_atoms": 0.349, "formation_energy_eV_per_atom": -0.965, "structure_is_from": "the Materials Project"}, {"formula": "NH4Cl", "space_group": "P-43m", "share_of_atoms": 0.279, "formation_energy_eV_per_atom": -0.706, "structure_is_from": "the Materials Project"}, {"formula": "C", "share_of_atoms": 0.198}, {"formula": "CO2", "space_group": "Pa-3", "share_of_atoms": 0.105, "formation_energy_eV_per_atom": -1.384, "structure_is_from": "the Materials Project"}, {"formula": "C3H3O3N3", "space_group": "C2/c", "share_of_atoms": 0.046, "formation_energy_eV_per_atom": -0.711, "structure_is_from": "the Materials Project"}, {"formula": "Cu", "share_of_atoms": 0.023}], "energy_above_that_mixture_meV_per_atom": 565}, "measured": ["Measured at an unlisted temperature: a = 7.624 Å, b = 7.966 Å, c = 7.971 Å, α = 106.71°, β = 108.96° and γ = 95.64° (Acta Crystallographica C, 1999; COD 2008492). The relaxed volume is 5.8% smaller. In the measured cell, the relaxed fractional coordinates put every atom but H within 0.14 Å of its measured place, and every H within 0.29 Å. A measured place of H is often rough, above all where it was found with X-rays, which hardly see H and put it too near the atom that it is bonded to.", "Measured: volume 10.03 Å³/atom (296 K, diffraction)."], "notes_on_the_results": {"notes": ["DFT reaches this structure both by itself and after a learned potential has taken the relaxation's first steps. No distortion of lower symmetry was looked for, except any that an order of spins or orbitals brings, so the crystal may be unstable against one.", "Its volume ends 6% smaller than in the measured structure from which it began. The calculation leaves out thermal and zero-point expansion.", "Through its 4 N and 2 O, Cu shares corners with 2 Cl. Through its 4 O, Cl shares a corner with 1 Cu. That count leaves out C.", "The strongest bonds, judged by their lengths, form separate CuC₁₂N₄H₁₆ and ClO₄ groups, and the shortest contact between those is H–O at 2.00 Å. Between atoms other than H it is Cu–O at 2.58 Å.", "The magnetic order is undecided, since the lowest states are too close to rank with confidence. The spins lie 7.6 Å or more apart and hardly couple, so they would be paramagnetic at all but the lowest temperatures.", "The band gap runs from the top of the valence bands at the zone-boundary point k = (0, 0.5, 0) in the majority spin to the bottom of the conduction bands at the zone-boundary point k = (0.5, 0, −0.5) in the other. The least direct gap within one spin lies at the zone-boundary point k = (0, 0.5, −0.5). Here k is in the reciprocal axes of the conventional cell."]}, "run_times": {"relaxation_and_ground_state": ["The learned potential PET-MAD, first guess at the structure, which DFT may not use (43 atoms): 27 s on 4 vCPUs (AMD EPYC).", "r²SCAN+rVV10 single point, 17 runs: from 7 s (43 atoms, 18 k-points, spin-polarised, light settings) to 14 s (43 atoms, 3×3×3 k-mesh, spin-polarised) on 16 vCPUs (AMD EPYC), summing to 2.9 min.", "r²SCAN+rVV10 relaxation, 5 runs (spin-polarised): from 33 s (43 atoms, 18 k-points, 10 steps) to 71 s (86 atoms, 60 k-points, 2 steps) on 16 vCPUs (AMD EPYC), summing to 3.8 min.", "r²SCAN+rVV10 single point with band energies, 2 runs (43 atoms, 120 k-points, spin-polarised): 51 s (bands at 67 k-points) and 65 s (bands at 127 k-points) on 16 vCPUs (AMD EPYC).", "Together these used 2.3 vCPU-hours."]}}